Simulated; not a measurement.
{"formula": "NiCu3", "space_group": "P2/m", "property": "plasma frequency and Fermi velocity", "method": {"name": "r²SCAN", "program": "The DFT code and BoltzTraP2 26.3.1", "known_error": "In our tests on 28 metals, its plasma frequencies missed the measured ones by 13% in the median and were mostly too high, most of all in the magnets Fe and FeSn, at 1.7 and 2.6 times the measured."}, "notes": ["BoltzTraP2 interpolated the bands from 1276 irreducible k-points. The sums over the Fermi surface are at 300 K, without spin–orbit coupling. The plasma frequency is Drude's, unscreened. All electrons are taken to have one mean free path λ, which isn't calculated. Correlations that make electrons heavier are left out."], "structure": {"cell": {"a": 2.441, "b": 4.059, "c": 4.548, "beta": 97.2}, "sites": [["Ni", "1a", 0, 0, 0], ["Cu", "1g", 0.5, 0, 0.5], ["Cu", "2n", 0.2536, 0.5, 0.7525]], "relaxed_in": "r²SCAN", "starting_structure": "a calculated one from the Alexandria database"}, "values": {"plasma_frequency_eV": 6.31, "rms_fermi_velocity_1e5_m_per_s": 6.02, "resistivity_times_mean_free_path_1e-16_ohm_m2": 7.66, "lowest_plasma_frequency_eV": 5.98, "highest_plasma_frequency_eV": 6.51, "resistivity_times_mean_free_path_along_best_axis_1e-16_ohm_m2": 6.55, "resistivity_times_mean_free_path_along_worst_axis_1e-16_ohm_m2": 8.71}, "ground_state": {"method": "r²SCAN", "program": "dft", "energy_above_hull_meV_per_atom": 68, "magnetic_order": "none"}, "notes_on_the_results": {"notes": ["The plasma frequency is 6.51 eV at 12° from a, 6.42 along b and 5.98 at 12° from the normal to the ab plane, with a root mean square of 6.31. On their own k-mesh, these sums have 0.47 states per eV and atom at the Fermi level.", "The resistivity times λ is 6.55 × 10⁻¹⁶ Ω m² at 5° from a, 8.08 along b and 8.71 at 5° from the normal to the ab plane, with a harmonic mean of 7.66.", "The remaining notes are on the crystal's structure and ground state.", "Another structure of this formula, one built by analogy with a form of PdCu₃, in space group P4/mmm, lies 43 meV per atom below the crystal."]}, "run_times": {"this_property": ["r²SCAN single point with band energies, 2 runs (4 atoms, 1,008 k-points): 17 s (bands at 320 k-points) and 19 s (bands at 459 k-points) on 4 vCPUs (AMD EPYC).", "r²SCAN single point with band energies (4 atoms, 1,008 k-points, bands at 1,276 k-points): 11 s on 16 vCPUs (AMD EPYC).", "BoltzTraP2, band interpolation and Boltzmann transport, 2 runs (4 atoms, 5 bands): 14 s (459 irreducible k-points) and 17 s (1,276 irreducible k-points) on 4 vCPUs (AMD EPYC).", "Together these used 7.4 vCPU-minutes."]}}